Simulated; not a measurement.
{"formula": "Ca2Y2Pd3", "space_group": "R-3m", "property": "plasma frequency and Fermi velocity", "method": {"name": "r²SCAN", "program": "The DFT code and BoltzTraP2 26.3.1", "known_error": "In our tests on 28 metals, its plasma frequencies missed the measured ones by 13% in the median and were mostly too high, most of all in the magnets Fe and FeSn, at 1.7 and 2.6 times the measured."}, "notes": ["BoltzTraP2 interpolated the bands from 132 irreducible k-points. The sums over the Fermi surface are at 300 K, without spin–orbit coupling. The plasma frequency is Drude's, unscreened. All electrons are taken to have one mean free path λ, which isn't calculated. Correlations that make electrons heavier are left out."], "values": {"plasma_frequency_eV": 3.4, "rms_fermi_velocity_1e5_m_per_s": 3.55, "resistivity_times_mean_free_path_1e-16_ohm_m2": 16.7, "lowest_plasma_frequency_eV": 2.96, "highest_plasma_frequency_eV": 3.6, "resistivity_times_mean_free_path_along_best_axis_1e-16_ohm_m2": 15.1, "resistivity_times_mean_free_path_along_worst_axis_1e-16_ohm_m2": 20.9}, "structure": {"cell": {"a": 4.894, "c": 24.724}, "sites": [["Ca", "6c", 0, 0, 0.1262], ["Y", "6c", 0, 0, 0.3759], ["Pd", "3a", 0, 0, 0], ["Pd", "6c", 0, 0, 0.2583]], "relaxed_in": "r²SCAN", "starting_structure": "a calculated one from the Alexandria database"}, "ground_state": {"method": "r²SCAN", "program": "dft", "energy_above_hull_meV_per_atom": 55, "magnetic_order": "none"}, "notes_on_the_results": {"notes": ["The plasma frequency is 3.60 eV in the ab plane and 2.96 along c, with a root mean square of 3.40. On their own k-mesh, these sums have 0.86 states per eV and atom at the Fermi level.", "The resistivity times λ is 15.1 × 10⁻¹⁶ Ω m² in the ab plane and 20.9 along c, with a harmonic mean of 16.7."]}, "run_times": {"this_property": ["r²SCAN single point with band energies, 2 runs (7 atoms, 256 k-points): 10 s (bands at 58 k-points) and 15 s (bands at 132 k-points) on 4 vCPUs (AMD EPYC).", "r²SCAN single point with band energies (7 atoms, 256 k-points, bands at 320 k-points): 10 s on 16 vCPUs (AMD EPYC).", "BoltzTraP2, band interpolation and Boltzmann transport, 2 runs (7 atoms, 4 bands): 4 s (58 irreducible k-points) and 4 s (132 irreducible k-points) on 4 vCPUs (AMD EPYC).", "Together these used 4.9 vCPU-minutes."]}}